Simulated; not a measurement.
{"material": "amorphous SiO₂/largely crystalline HfO₂ with an oxide layer of 75% Ge and 25% Pr", "family": "dipole layers between amorphous silica and largely crystalline hafnia", "design": {"dopant": "Ge", "codopant": "Pr", "share": 25}, "added_cations_1e14_per_cm2": {"Ge": 5.44, "Pr": 1.81}, "method": "Learned potentials made this structure. NEP89 quenched the two films, and PET-MAD relaxed them, and then, with every mass set to 25 u, melted the middle of the stack at 5000 K, held it at 3200 K for 4.5 ps, cooled it to 1400 K in 9 ps and then to 100 K, and relaxed it. r²SCAN in our DFT code at 500 eV (PAW, Γ point, dipole correction) then relaxed it for up to 12 steps, towards 0.12 eV/Å. Atoms tagged 0 stayed where the potentials put them, and those tagged 2 moved as one body. The undoped stacks' and crystalline oxides' values were calculated beforehand in our DFT code, with the same PAW files. A threshold shift is the vacuum step of a blank, which is the same stack with a layer of HfO₂, less this stack's. The learned potential is poor for open 4f shells, so it melted La in place of Pr, and only the DFT relaxation tells the two apart. There Pr is trivalent, with its 4f electrons held in the core, so their levels are left out of the gap.", "check_against_measurements": "This method missed its check: for six elements, differences between mean shifts were 0.32 V off, where 0.25 was allowed and predicting no change gives 0.44. That supports a large change's direction, and not its size. The other quantities are unchecked. No measured shift was compared for Ge. No measured shift was compared for Pr.", "limits": "There is no silicon channel, gate metal or fixed charge, and the layer was put at the interface by hand. The potentials have no explicit long-range electrostatics. PET-MAD's energies favour large dipoles more than r²SCAN's do, so it probably exaggerates differences between layers. The slab's free faces can set its gap. The melt's height is fixed by an assumed volume for each oxide, which the added thickness mostly repeats.", "note": "This is one small glass. Its step scatters from glass to glass by 0.6 to 1.2 V, depending on the layer, so only the mean of many is a prediction. A state's shares are as our DFT code divides it among the atoms, and another division would give other shares.", "caution": "Some of these results are doubtful; see the notes after them.", "zero_of_the_shifts": "The blank only adds HfO₂ to HfO₂, which should shift nothing, yet its vacuum step lies 0.26 ± 0.05 V from that of the stack with no layer, for an unknown cause. So the zero of these shifts is unsure by about that much, and those from the blank were mostly more negative than the measured ones. This layer's mean shift is negative from the blank and positive from the stack with no layer, so the calculation doesn't show which way it moves a threshold.", "threshold_shift_of_all_cells_V": {"mean": -0.194, "standard_error": 0.071, "cells": 126, "mean_from_the_stack_with_no_layer": 0.079}, "r2SCAN": {"vacuum_step_hafnia_less_silica_eV": 0.495, "slab_gap_eV": 3.178, "highest_filled_state_shares": {"O": 0.95, "Si": 0.0, "Hf": 0.03, "Ge": 0.01, "Pr": 0.0}, "lowest_empty_state_shares": {"O": 0.62, "Si": 0.22, "Hf": 0.03, "Ge": 0.02, "Pr": 0.11}, "threshold_shift_V": -2.135, "largest_force_left_eV_per_angstrom": 0.091, "dopants": {"Ge": {"effective_coordination_number": 4.17, "oxygen_bond_angstrom": 1.782, "share_of_its_oxygens_on_Si": 0.17, "share_of_its_oxygens_on_Hf": 0.83}, "Pr": {"effective_coordination_number": 3.93, "oxygen_bond_angstrom": 2.338, "share_of_its_oxygens_on_Si": 0.89, "share_of_its_oxygens_on_Hf": 0.33}}, "Si_O_Si_bridges": 41, "oxygens_on_one_Si": 14, "O_O_bonds": 0}, "HSE06_on_that_structure": {"vacuum_step_hafnia_less_silica_eV": 0.442, "slab_gap_eV": 4.201}, "structure_from_the_learned_potentials": {"cell_angstrom": [10.5, 10.5, 29.0], "elements": "O O Si O Si O Si O O O O Si O Si O O Si O O O O O O Si O O O O Si O O O Si Si Si O O Si O O Si O Si O O Si Si O O Si O Si Si O Si Si O O O O O O O O O O O Si O O Si Si O O Hf Hf O O O Hf Hf O O O O Hf Hf O Hf O Hf Hf O O O O O O O Hf Hf O O O O O O O O O Hf Hf O O O Hf Hf O O Hf O Hf O O O O Hf O Hf Hf O Hf Hf O O O O O Hf O Hf O O O Ge O O O O Ge O Pr O O Ge Ge O O O O O O O Ge Pr O Ge", "tags": "00001100111011010101000000110000100001011011001110101111010001100100101011122122111212212221211121221111211112211212122221222111222112221212122111111111111111111111111", "positions_angstrom": [[2.664, 7.051, 7.35], [5.564, 3.476, 7.822], [6.219, 0.589, 6.852], [2.446, 10.055, 8.762], [5.93, 3.347, 11.176], [8.902, 1.314, 10.269], [6.163, 3.412, 6.321], [1.375, 8.033, 5.317], [0.31, 7.414, 12.083], [6.632, 6.315, 9.785], [3.481, 7.64, 13.728], [8.824, 4.387, 7.139], [8.956, 7.864, 15.767], [5.51, 0.483, 11.794], [7.292, 1.156, 7.964], [0.225, 5.256, 10.587], [5.41, 6.345, 5.828], [4.166, 7.228, 9.631], [6.736, 7.254, 5.518], [0.222, 10.09, 9.885], [0.376, 8.959, 7.569], [8.032, 5.595, 7.819], [9.531, 3.603, 8.379], [0.558, 3.048, 8.401], [3.46, 4.846, 8.4], [6.916, 9.828, 6.117], [6.443, 10.323, 12.985], [6.343, 0.396, 10.34], [0.179, 8.973, 5.97], [4.008, 6.889, 5.134], [3.392, 2.081, 8.422], [5.607, 4.732, 5.504], [3.178, 1.155, 14.963], [7.649, 8.38, 6.309], [3.836, 6.4, 8.277], [9.908, 4.815, 5.999], [5.872, 1.86, 5.855], [10.492, 1.051, 10.465], [5.21, 6.528, 7.426], [1.254, 7.747, 9.746], [0.492, 1.456, 13.52], [7.77, 8.082, 7.919], [5.452, 7.045, 10.647], [9.133, 7.111, 9.889], [9.162, 8.438, 5.671], [3.307, 0.58, 7.799], [7.89, 6.806, 8.89], [0.504, 0.863, 11.981], [4.578, 5.293, 14.321], [0.934, 4.253, 5.893], [4.716, 1.615, 14.877], [4.21, 3.451, 8.685], [7.389, 1.351, 9.584], [4.052, 10.332, 11.732], [1.125, 9.154, 8.945], [4.73, 6.635, 13.492], [0.987, 2.714, 5.271], [4.614, 3.608, 10.256], [1.383, 4.032, 7.422], [1.86, 5.415, 5.26], [4.829, 0.07, 7.548], [0.714, 2.464, 9.942], [7.077, 2.888, 10.025], [2.594, 0.757, 6.344], [7.766, 3.491, 6.34], [6.227, 8.348, 11.21], [0.278, 0.039, 5.464], [2.464, 6.873, 5.73], [4.781, 6.278, 11.885], [0.528, 1.597, 7.653], [0.12, 6.847, 10.567], [1.073, 1.298, 6.123], [1.058, 7.898, 14.709], [9.42, 5.268, 14.001], [8.889, 5.116, 19.622], [2.37, 8.737, 23.446], [0.899, 8.74, 22.052], [9.668, 6.95, 20.188], [8.87, 8.748, 21.845], [2.372, 1.735, 23.445], [8.879, 8.757, 19.731], [4.54, 7.684, 19.874], [1.003, 9.757, 16.51], [1.224, 10.488, 23.866], [10.284, 0.363, 14.433], [2.371, 5.233, 23.443], [10.288, 3.486, 22.33], [2.494, 4.415, 16.561], [7.624, 5.238, 23.43], [3.669, 6.986, 23.816], [5.034, 6.987, 22.34], [2.61, 8.563, 15.976], [3.668, 10.486, 23.821], [10.156, 10.403, 20.243], [7.687, 0.087, 19.527], [2.55, 0.097, 20.038], [8.871, 1.737, 21.848], [10.106, 2.83, 13.333], [0.902, 5.236, 22.047], [5.032, 10.487, 22.342], [5.497, 7.289, 18.093], [5.7, 3.676, 16.625], [2.528, 1.537, 16.379], [5.662, 9.301, 17.742], [3.616, 8.741, 21.86], [6.963, 5.413, 19.452], [6.615, 6.377, 16.564], [4.892, 3.036, 20.172], [10.107, 3.508, 20.206], [6.146, 8.738, 22.046], [5.035, 3.486, 22.339], [1.517, 2.884, 17.315], [7.768, 3.079, 14.861], [6.148, 1.735, 22.053], [7.603, 7.787, 18.468], [10.289, 6.987, 22.328], [1.094, 10.044, 18.527], [8.921, 6.99, 23.798], [6.478, 10.485, 23.864], [7.623, 8.738, 23.432], [8.874, 5.239, 21.845], [9.484, 9.875, 16.036], [1.224, 3.487, 23.866], [8.919, 10.49, 23.808], [3.62, 1.734, 21.859], [8.563, 8.452, 13.12], [6.442, 1.931, 15.838], [3.161, 10.029, 14.739], [7.626, 1.736, 23.436], [10.286, 10.49, 22.333], [3.668, 3.483, 23.815], [5.974, 3.813, 18.68], [9.204, 1.754, 19.634], [6.148, 5.238, 22.045], [6.479, 3.491, 23.861], [1.226, 6.984, 23.861], [9.278, 5.629, 17.667], [8.919, 3.489, 23.801], [9.902, 7.211, 13.926], [3.62, 5.233, 21.859], [4.267, 5.11, 16.279], [0.902, 1.738, 22.051], [6.48, 6.989, 23.859], [1.487, 8.295, 19.586], [3.635, 1.633, 20.019], [4.012, 7.177, 16.553], [9.697, 9.29, 18.004], [7.932, 3.108, 18.909], [10.438, 3.284, 16.075], [8.206, 6.832, 17.041], [2.6, 2.539, 18.976], [2.336, 9.127, 12.563], [2.991, 9.264, 17.901], [5.898, 1.619, 17.853], [6.126, 0.124, 18.713], [6.875, 8.635, 12.847], [5.554, 2.084, 12.114], [4.696, 5.361, 18.274], [7.862, 0.474, 16.153], [6.839, 4.415, 11.938], [2.081, 1.68, 13.824], [6.106, 7.457, 13.864], [4.973, 0.299, 20.096], [9.377, 3.674, 14.812], [8.989, 4.013, 11.413], [0.116, 1.478, 18.222], [3.148, 8.791, 19.851]]}, "structure_after_r2SCAN": {"cell_angstrom": [10.5, 10.5, 29.0], "elements": "O O Si O Si O Si O O O O Si O Si O O Si O O O O O O Si O O O O Si O O O Si Si Si O O Si O O Si O Si O O Si Si O O Si O Si Si O Si Si O O O O O O O O O O O Si O O Si Si O O Hf Hf O O O Hf Hf O O O O Hf Hf O Hf O Hf Hf O O O O O O O Hf Hf O O O O O O O O O Hf Hf O O O Hf Hf O O Hf O Hf O O O O Hf O Hf Hf O Hf Hf O O O O O Hf O Hf O O O Ge O O O O Ge O Pr O O Ge Ge O O O O O O O Ge Pr O Ge", "tags": "00001100111011010101000000110000100001011011001110101111010001100100101011122122111212212221211121221111211112211212122221222111222112221212122111111111111111111111111", "positions_angstrom": [[2.664, 7.051, 7.35], [5.564, 3.476, 7.822], [6.219, 0.589, 6.852], [2.446, 10.055, 8.762], [5.964, 3.458, 11.171], [8.822, 1.254, 10.155], [6.163, 3.412, 6.321], [1.375, 8.033, 5.317], [0.13, 7.67, 12.141], [6.582, 6.357, 9.739], [3.349, 7.874, 13.029], [8.824, 4.387, 7.139], [8.431, 8.353, 15.775], [5.284, 0.684, 11.789], [7.292, 1.156, 7.964], [0.318, 5.382, 10.728], [5.41, 6.345, 5.828], [4.111, 7.229, 9.617], [6.736, 7.254, 5.518], [0.314, 10.15, 9.994], [0.376, 8.959, 7.569], [8.032, 5.595, 7.819], [9.531, 3.603, 8.379], [0.558, 3.048, 8.401], [3.46, 4.846, 8.4], [6.916, 9.828, 6.117], [6.091, 10.396, 12.975], [6.164, 0.525, 10.343], [0.179, 8.973, 5.97], [4.008, 6.889, 5.134], [3.392, 2.081, 8.422], [5.607, 4.732, 5.504], [2.724, 1.585, 15.012], [7.649, 8.38, 6.309], [3.836, 6.4, 8.277], [9.908, 4.815, 5.999], [5.872, 1.86, 5.855], [10.384, 1.097, 10.485], [5.21, 6.528, 7.426], [1.191, 7.793, 9.772], [-0.005, 1.757, 13.566], [7.77, 8.082, 7.919], [5.39, 7.036, 10.625], [9.096, 7.051, 9.927], [9.162, 8.438, 5.671], [3.307, 0.58, 7.799], [7.873, 6.81, 8.897], [0.139, 1.065, 12.063], [4.035, 5.655, 14.323], [0.934, 4.253, 5.893], [4.24, 2.082, 14.838], [4.21, 3.451, 8.685], [7.29, 1.376, 9.583], [3.761, 10.745, 11.673], [1.112, 9.185, 8.969], [4.484, 6.771, 13.299], [0.987, 2.714, 5.271], [4.638, 3.636, 10.236], [1.383, 4.032, 7.422], [1.86, 5.415, 5.26], [4.829, 0.07, 7.548], [0.645, 2.493, 9.952], [7.075, 2.934, 9.991], [2.594, 0.757, 6.344], [7.766, 3.491, 6.34], [6.042, 8.409, 11.149], [0.278, 0.039, 5.464], [2.464, 6.873, 5.73], [4.848, 6.126, 11.823], [0.528, 1.597, 7.653], [0.09, 6.953, 10.682], [1.073, 1.298, 6.123], [0.756, 8.41, 14.781], [9.141, 5.691, 14.087], [8.097, 5.757, 19.695], [1.546, 9.376, 23.527], [0.076, 9.379, 22.133], [8.894, 7.562, 20.271], [8.046, 9.387, 21.926], [1.548, 2.374, 23.526], [8.146, 9.386, 19.792], [3.77, 8.236, 20.0], [0.353, 10.387, 16.634], [0.4, 11.127, 23.948], [9.672, 0.735, 14.451], [1.547, 5.872, 23.524], [9.464, 4.125, 22.411], [1.874, 4.942, 16.52], [6.801, 5.877, 23.511], [2.845, 7.625, 23.897], [4.21, 7.626, 22.421], [2.013, 9.22, 16.282], [2.844, 11.125, 23.902], [9.385, 11.047, 20.312], [6.937, 0.676, 19.57], [1.763, 0.72, 20.232], [8.047, 2.376, 21.929], [9.627, 3.136, 13.272], [0.079, 5.875, 22.128], [4.208, 11.126, 22.424], [4.898, 7.735, 18.325], [5.053, 4.25, 16.667], [2.091, 2.036, 16.41], [4.944, 9.764, 17.906], [2.793, 9.38, 21.941], [6.139, 6.102, 19.434], [5.902, 6.965, 16.61], [4.114, 3.633, 20.24], [9.303, 4.159, 20.287], [5.322, 9.377, 22.128], [4.211, 4.125, 22.421], [0.954, 3.374, 17.248], [7.234, 3.618, 14.914], [5.324, 2.374, 22.134], [6.989, 8.359, 18.461], [9.466, 7.626, 22.41], [0.365, 10.721, 18.678], [8.097, 7.629, 23.879], [5.654, 11.124, 23.946], [6.799, 9.378, 23.513], [8.05, 5.878, 21.926], [8.836, 10.392, 16.118], [0.4, 4.126, 23.948], [8.096, 11.129, 23.889], [2.796, 2.373, 21.94], [8.302, 8.684, 13.021], [5.867, 2.525, 15.911], [2.758, 10.435, 14.872], [6.802, 2.375, 23.517], [9.462, 11.129, 22.414], [2.844, 4.122, 23.897], [5.201, 4.364, 18.731], [8.466, 2.404, 19.699], [5.324, 5.877, 22.127], [5.655, 4.13, 23.942], [0.403, 7.624, 23.942], [8.546, 6.163, 17.73], [8.095, 4.128, 23.882], [9.643, 7.595, 13.975], [2.796, 5.872, 21.94], [3.63, 5.724, 16.277], [0.078, 2.377, 22.132], [5.656, 7.628, 23.94], [0.736, 8.913, 19.668], [2.875, 2.214, 20.113], [3.328, 7.744, 16.649], [9.026, 9.889, 18.087], [7.152, 3.746, 19.004], [9.925, 3.542, 15.947], [7.532, 7.378, 17.018], [1.914, 3.065, 18.967], [2.065, 9.53, 12.684], [2.337, 9.971, 18.129], [5.174, 2.155, 17.885], [5.36, 0.668, 18.78], [6.598, 8.746, 12.803], [5.577, 2.25, 12.163], [3.937, 5.888, 18.3], [7.256, 1.046, 16.246], [6.936, 4.516, 11.859], [1.578, 1.992, 13.878], [5.849, 7.553, 13.809], [4.207, 0.889, 20.162], [8.87, 4.073, 14.729], [9.017, 4.075, 11.156], [-0.576, 2.132, 18.314], [2.399, 9.4, 19.985]]}, "notes_on_the_results": {"known_limit": "Where our DFT code holds a lanthanide's 4f shell in the core, it uses pslibrary's PAW files with an added f projector. That projector was set by agreement with VASP, so a repeat in VASP isn't wholly independent. "}, "run_times": ["melt and quench of 2 cells with the learned potential PET-MAD, 64 runs (167 atoms): 2,354 to 7,652 s each on 4 vCPUs (AMD EPYC, Intel Xeon).", "r²SCAN relaxation in our DFT code, 128 runs (167 atoms): 115 to 1,089 s each on 16 vCPUs (AMD EPYC, Intel Xeon).", "HSE06 single point in our DFT code, 4 runs (167 atoms): 449 to 905 s each on 16 vCPUs (AMD EPYC, Intel Xeon)."]}